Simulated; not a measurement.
{"reaction": "FeF3 → FeF2 + F", "what": "Loss of F from iron trifluoride as a radical, in the gas", "about": "Each species is calculated as one uncharged molecule in vacuum, in its lowest form found, whatever its form in a real solid, liquid or vapour. Molecules are chosen to fill series, and some have never been made.", "series": ["Loss of F from MF3 as a radical, in the gas", "Loss of X from FeX3 as a radical, in the gas", "Loss of F from FeFₙ as a radical, in the gas"], "method": {"program": "The DFT code, in Gaussian basis sets, with all electrons and scalar relativity (X2C).", "structures": "Shapes, conformers and spins were searched with the learned potential OrbMol-v2. The lowest few of each spin were then relaxed in PBE0-D3(BJ), which also gave the harmonic vibrations. That used x2c-TZVPPall on C and H, and the energies' basis on other atoms.", "energies": "Single points on those structures, each with a search for lower electronic states, in x2c-TZVPPall (quadruple zeta from K on) with added diffuse functions, and with no counterpoise correction. Open shells are unrestricted, and so is a singlet where that lowers it. Each species has the spin that is lowest in ωB97M-V, which is the main method. ωB97M(2) is a double hybrid. Its second-order term can fail badly for a partly filled d shell, above all in the first row.", "CCSD(T)": "On restricted Hartree–Fock orbitals, in x2c-TZVPPall, plus MP2's change on going to x2c-QZVPPall with added diffuse functions. Hf to Hg instead have cc-pwCVTZ-PP and cc-pwCVQZ-PP, with core potentials. The valence is correlated, with any shells just under it, and the rest is frozen. It isn't extrapolated to a complete basis.", "thermal_terms": "An ideal gas at 1 bar, of rigid rotors with PBE0-D3(BJ)'s unscaled harmonic vibrations. The entropy of modes under about 100 cm⁻¹ is damped by Grimme's formula. Only one conformer counts, so entropies and free energies of floppy molecules are rough. All the methods share these terms, and the spin–orbit shift.", "charges_and_bond_orders": "Intrinsic charges and spin populations come from the DFT code's own form of intrinsic atomic orbitals, and bond orders are Wiberg–Mayer indices in similar orbitals.", "spin_orbit_coupling": "Only degenerate radicals' first-order lowering is counted, from their PBE0 orbitals, or for a free atom from the DFT code's built-in PBE atom."}, "check_against_measurements": "On 30 measured transition metals' bond enthalpies (nearly all to F, Cl or methyl, and none of them to Zr or Hf), ωB97M-V is off by a mean of 18 kJ/mol (4.8%), and passes the marks that were set beforehand. Its changes between like molecules are 23% off, and 47 of the 49 clear ones have the right sign. The other methods' mean errors are PBE0-D3(BJ) 3.7%, r²SCAN-D4 6.2%, ωB97M(2) 5.3%, CCSD(T) 3.8% on 25. CCSD(T)'s leaves out 1 case with a free Cu atom or opposed spins, withheld by a rule made after this check showed that such values can be far off.", "check_of_the_search": "Of 139 random reactions that were searched again, with 2.5 times the effort and other random starts, 0 of 263 species and 2 of 32 saddles came out over 4 kJ/mol lower. The largest fall in a barrier was 41 kJ/mol (13%). The reaction enthalpies moved by a mean of 0.1 kJ/mol (0.04%). That leaves out 1 whose repeat hadn't ended.", "doubts": ["Some of these results are doubtful; see the notes after them."], "products_less_reactants": {"enthalpy_at_298_K_kJ_per_mol": {"ωB97M-V": 326.7, "PBE0-D3(BJ)": 333.3, "r²SCAN-D4": 380.4, "ωB97M(2)": 328.7, "CCSD(T)": 356.4}, "agreement": "The 5 values agree on its sign. They span 54 kJ/mol, or 16% of ωB97M-V's.", "its_parts_kJ_per_mol": {"ωB97M-V electronic energy": 333.8, "spin–orbit shift": -6.3, "PBE0-D3(BJ) zero-point energy": -5.6, "heating to 298 K": 4.8}, "PBE0-D3(BJ)_entropy_at_298_K_J_per_mol_K": 115, "ωB97M-V_Gibbs_energy_at_1_bar_kJ_per_mol": {"298 K": 292, "500 K": 268, "700 K": 244}, "D3(BJ)_dispersion's_part_of_PBE0's_value_kJ_per_mol": 1.5}, "the_broken_bond_in_PBE0-D3(BJ)": {"ligand": "F", "distances_Å": {"Fe–F": 1.749}, "bond_order": 0.61, "relaxed_force_constant_N_per_m": 435, "ligand's_intrinsic_charge_e": -0.65, "ligand's_Bader_charge_e": -0.66, "electronic_energy_to_part_the_unrelaxed_fragments_kJ_per_mol": 408, "their_relaxation_afterwards_kJ_per_mol": {"the rest": -67, "the ligand": 0}}, "ceilings_on_the_rate": {"method": "A rough ceiling, as no path was searched: the equilibrium constant, times the rate at which the two products would rejoin if every collision of hard spheres 5 Å across did so, and at most kT/h. A barrier to rejoining, a change of spin or the need to line up makes the real rate lower, perhaps by powers of ten. It's the forward rate alone, in the high-pressure limit, so a small molecule at a reactor's pressure can be far slower, and a surface far faster. The rates aren't checked against measurements, and an error of 10 kJ/mol changes one 8-fold at 300 °C. The methods share their entropies, whose error can be tenfold too, and isn't in the spread.", "200 °C": {"log10_of_the_rate_per_s": {"ωB97M-V": -20.0, "PBE0-D3(BJ)": -20.7, "r²SCAN-D4": -25.9, "ωB97M(2)": -20.2, "CCSD(T)": -23.3}, "spread_across_methods_in_powers_of_ten": 5.9, "in_ωB97M-V": {"set_by": "the products' parting", "ΔH_kJ_per_mol": 329, "log10_of_the_prefactor_of_exp(−ΔH/RT)_per_s": 16.3}}, "300 °C": {"log10_of_the_rate_per_s": {"ωB97M-V": -13.7, "PBE0-D3(BJ)": -14.3, "r²SCAN-D4": -18.6, "ωB97M(2)": -13.9, "CCSD(T)": -16.4}, "spread_across_methods_in_powers_of_ten": 4.9, "in_ωB97M-V": {"set_by": "the products' parting", "ΔH_kJ_per_mol": 329, "log10_of_the_prefactor_of_exp(−ΔH/RT)_per_s": 16.3}}, "400 °C": {"log10_of_the_rate_per_s": {"ωB97M-V": -9.3, "PBE0-D3(BJ)": -9.8, "r²SCAN-D4": -13.4, "ωB97M(2)": -9.4, "CCSD(T)": -11.6}, "spread_across_methods_in_powers_of_ten": 4.2, "in_ωB97M-V": {"set_by": "the products' parting", "ΔH_kJ_per_mol": 330, "log10_of_the_prefactor_of_exp(−ΔH/RT)_per_s": 16.3}}}, "species": [{"species": "FeF3", "name": "iron trifluoride", "formula": "F3Fe", "spin": "sextet", "⟨S²⟩_in_ωB97M-V": 8.758, "spins_tried": ["doublet", "quartet", "sextet"], "starts_relaxed": {"by the learned potential": 42, "by DFT, until clearly higher": 15}, "in_PBE0-D3(BJ)": {"bonds_to_the_centre": [{"ligand": "F", "count": 3, "distances_Å": {"Fe–F": 1.749}, "bond_order": 0.61, "relaxed_force_constant_N_per_m": 435, "ligand's_intrinsic_charge_e": -0.65}], "angles_degrees": {"F–Fe–F": [120]}, "centre's_charge_e": {"intrinsic": 1.94, "Bader": 1.98}, "centre's_intrinsic_spin_population": 4.27, "dipole_moment_D": 0.0, "highest_filled_level_eV": -10.47, "orbital_gap_eV": 5.29, "zero_point_energy_kJ_per_mol": 15.6, "entropy_at_298_K_J_per_mol_K": 312, "strongest_harmonic_infrared_bands_[cm⁻¹,km/mol]": [[139, 69], [157, 29], [746, 363]], "atoms_Å": "Fe 0.000 0.000 0.000; F 0.352 1.045 -1.357; F 1.225 -0.304 1.210; F -1.577 -0.741 0.146"}}, {"species": "FeF2", "name": "iron difluoride", "formula": "F2Fe", "spin": "quintet", "⟨S²⟩_in_ωB97M-V": 6.009, "spins_tried": ["singlet", "triplet", "quintet"], "starts_relaxed": {"by the learned potential": 22, "by DFT, until clearly higher": 9}, "in_PBE0-D3(BJ)": {"bonds_to_the_centre": [{"ligand": "F", "count": 2, "distances_Å": {"Fe–F": 1.748}, "bond_order": 0.54, "relaxed_force_constant_N_per_m": 406, "ligand's_intrinsic_charge_e": -0.7}], "angles_degrees": {"F–Fe–F": [180]}, "centre's_charge_e": {"intrinsic": 1.4, "Bader": 1.44}, "centre's_intrinsic_spin_population": 3.8, "dipole_moment_D": 0.0, "highest_filled_level_eV": -8.04, "orbital_gap_eV": 4.74, "zero_point_energy_kJ_per_mol": 10.0, "entropy_at_298_K_J_per_mol_K": 268, "strongest_harmonic_infrared_bands_[cm⁻¹,km/mol]": [[147, 78], [767, 236]], "atoms_Å": "Fe 0.000 0.000 0.000; F -1.435 0.431 0.900; F 1.435 -0.430 -0.900"}}, {"species": "F", "name": "fluorine atom", "formula": "F", "smiles": "[F]", "spin": "doublet", "⟨S²⟩_in_ωB97M-V": 0.752}], "notes_on_the_results": {"doubts": ["ωB97M-V's reaction energy is 30 kJ/mol below CCSD(T)'s 364 (both electronic), so the main value is unsure."]}, "run_times": ["search over shapes, conformers and spins, with the learned potential OrbMol-v2, 2 runs (3 to 4 atoms): 16 s each on 4 vCPUs (AMD EPYC, Intel Xeon).", "PBE0-D3(BJ) relaxations and vibrations, in the DFT code, 3 runs (1 to 4 atoms): 4 to 1,281 s each on 4 vCPUs (AMD EPYC).", "single points in four functionals, with PBE0's charges and bond orders, in the DFT code, 3 runs (1 to 4 atoms): 3 to 155 s each on 4 vCPUs (AMD EPYC).", "CCSD(T) in a triple-zeta basis, and MP2 in a quadruple-zeta one, in the DFT code (4 atoms): 58 s on 8 vCPUs (AMD EPYC).", "CCSD(T) in a triple-zeta basis, and MP2 in a quadruple-zeta one, in the DFT code, 2 runs (1 to 3 atoms): 4 to 42 s each on 4 vCPUs (AMD EPYC).", "PBE0-D3(BJ) single points of the two unrelaxed fragments, in the DFT code (3 atoms): 11 s on 4 vCPUs (AMD EPYC)."]}